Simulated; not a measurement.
{"formula": "Pr5Ru19P12", "space_group": "P-62m", "property": "Mössbauer parameters", "of": {"nucleus": "99Ru"}, "method": {"name": "r²SCAN", "program": "our DFT code", "known_error": "In our tests its isomer shifts missed 11 measured ones by 0.06 mm/s on average, of a range of 1.9."}, "notes": ["The parameters are for atoms at rest. Velocities are for the γ ray of 89.4 keV. The coupling is eQVzz, for the excited level's tabulated quadrupole moment Q of +231 mb (Stone, IAEA, INDC(NDS)-0833, 2021). A site's number counts its element's sites in the structure's order.", "The isomer shift is against Ru metal, from the density at the nucleus by a straight line that is fitted to the measured shifts of 11 sites. Four of those are complex ions, which we calculated in salts of our own choice. We haven't compared this nucleus's calculated couplings with measured ones. Any hyperfine field from the 4f moments of Pr is left out.", "The remaining notes are on the crystal's structure and ground state.", "Pr is calculated as trivalent, with its 4f electrons held in the core, so their moment and levels are left out. Its PAW file is pslibrary's, regenerated with an added f projector that was set by agreement with VASP."], "structure": {"cell": {"a": 12.581, "c": 4.013}, "sites": [["Pr", "2c", "1/3", "2/3", 0], ["Pr", "3g", 0.1843, 0, 0.5], ["Ru", "1a", 0, 0, 0], ["Ru", "3f", 0.5551, 0, 0], ["Ru", "3g", 0.7145, 0, 0.5], ["Ru", "6j", 0.1845, 0.8057, 0], ["Ru", "6k", 0.1238, 0.4917, 0.5], ["P", "3f", 0.3761, 0, 0], ["P", "3f", 0.8114, 0, 0], ["P", "6k", 0.1711, 0.6959, 0.5]], "relaxed_in": "r²SCAN", "starting_structure": "a calculated one from the Materials Project"}, "values": {"sites": {"Ru1": {"isomer_shift_mm_per_s": -0.16, "quadrupole_coupling_mm_per_s": 1.19, "Vzz_1e21_V_per_m2": 15.4, "asymmetry": 0, "Vzz_axis": "along c"}, "Ru2": {"isomer_shift_mm_per_s": -0.65, "quadrupole_coupling_mm_per_s": -0.7, "Vzz_1e21_V_per_m2": -9.05, "asymmetry": 0.63, "Vzz_axis": "at right angles to c (towards a neighbouring P)"}, "Ru3": {"isomer_shift_mm_per_s": -0.29, "quadrupole_coupling_mm_per_s": 0.28, "Vzz_1e21_V_per_m2": 3.63, "asymmetry": 0.36, "Vzz_axis": "at right angles to c"}, "Ru4": {"isomer_shift_mm_per_s": -0.4, "quadrupole_coupling_mm_per_s": 0.38, "Vzz_1e21_V_per_m2": 4.89, "asymmetry": 0.13, "Vzz_axis": "at right angles to c"}, "Ru5": {"isomer_shift_mm_per_s": -0.43, "quadrupole_coupling_mm_per_s": 0.22, "Vzz_1e21_V_per_m2": 2.84, "asymmetry": 0.52, "Vzz_axis": "at right angles to c"}}, "mean_isomer_shift_mm_per_s": -0.42}, "ground_state": {"method": "r²SCAN", "program": "our DFT code", "energy_above_hull_meV_per_atom": 0, "magnetic_order_without_4f_moments": "none"}, "notes_on_the_results": {"notes": ["By Löwdin's projections, Ru1's d orbitals hold 7.63 electrons, and dxy + dx²−y² − (dxz + dyz)/2 − dz² is −0.24, with z along the axis of Vzz; Ru2's d orbitals hold 7.39 electrons, and dxy + dx²−y² − (dxz + dyz)/2 − dz² is 0.00, with z along the axis of Vzz; Ru4's d orbitals hold 7.48 electrons, and dxy + dx²−y² − (dxz + dyz)/2 − dz² is −0.15, with z along the axis of Vzz. These counts move charge from anions to cations, so they compare only between sites with like neighbours, and to about 0.03 electron. A positive imbalance makes Vzz more positive, but uneven p orbitals, which aren't counted, often outweigh it."]}, "run_times": {"this_property": ["Our DFT code, r²SCAN single point with electric field gradients, 2 runs (36 atoms): 46 s (208 k-points) and 52 s (160 k-points) on 16 vCPUs (AMD EPYC).", "Our DFT code, r²SCAN single point (36 atoms, 192 k-points): 79 s on 16 vCPUs (AMD EPYC).", "Together these used 47 vCPU-minutes."]}}